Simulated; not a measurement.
{"film": "amorphous In–Ga oxide (In:Ga = 1:2)", "defect": "an oxygen vacancy", "method": "Plane-wave PAW DFT in our DFT code, at the one k-point (¼, ¼, ¼) and at the film's own fixed lattice. r²SCAN found the structures, with the middle of a smooth cutoff at 330 eV in the searches and then at 540 eV. HSE06, DD-PBE0 and HISS are single points at those structures, at 510 eV. DD-PBE0 has 1/ε∞ = 0.284 of exact exchange, by the film's calculated ε∞, and HISS is a double range-separated hybrid. An even number of electrons was relaxed without spin, and then tested for a lower magnetic state in r²SCAN, but in the hybrids only at saddles with a narrow gap. \"HSE06, relaxed\" is no single point, but has each structure converged again in HSE06. At each charge DFT relaxed starting structures about the site, and for a full shell that stayed there a learned potential proposed more. The lowest form at the site was taken, which needn't be the lowest in the cell. Where hops were searched, it then settled, step by step, into any lower minimum that it reaches with its electrons kept, either over less than 0.2 eV or, if that minimum is no hop away, by a way no higher than its lowest hop. Values are for the settled form unless they say otherwise. A vacancy lies at that O site of the perfect film which is left over when all O are matched to those by the least movement, so it can move while trapped electrons stay on some of the same metals. An ionised one often settles at another site, and its main level then includes that move. Annealing, which wasn't done, would let an ionised one find lower sites and the glass close up further about it, and so raise its levels. A formation energy has the Fermi level at the conduction edge, counts O from ½O₂ and H from ½H₂ at rest, and has Kumagai and Oba's correction for a charge's images. A level (q/q′) is the Fermi level at which those charges tie. Levels are counted from the same method's conduction edge in the perfect cell, with its atoms at rest, so a negative one is in the gap and a positive one in the band. A hop moves an O or H by over 1.5 Å to another site, or changes what an H is bonded to. It keeps any trapped electrons at every minimum and saddle on its way, and in r²SCAN has a barrier back of at least 0.15 eV. Its barrier is r²SCAN's highest saddle over the start, with no zero-point energy or correction for images. Where it has several, those within 0.1 eV of that one were tested too, and some lower ones, as where its prefactor is large. Its rate adds the waiting time over any of them that lengthens the wait by a quarter or more in some method. An untested one may still be the slowest. A rate is along that one way, and counts no time in any minimum but the start. A hop's end may fall further. A single hop may be undone, so these aren't the activation energies of diffusion. Rates are from harmonic transition-state theory with quantum modes and no thermal expansion, times Skodje and Truhlar's tunnelling factor for a parabolic barrier. A prefactor is one saddle's rate divided by exp(−barrier/kT), so it includes the zero-point energy, which the barrier leaves out. Every method's rate has r²SCAN's prefactor, in which any other mode within 15 cm⁻¹ of zero counts as 15. A site that has no such form, as one that traps nothing, has no value. A hop is a site's lowest of its sort in r²SCAN, even where the defect would sooner ionise. A site has no value where none of that sort was converged, and may have none where its search suggests a lower one, so those that have one needn't be typical. Nor has it one in a method in which the hop is shallow, with a filled level at its start or a counted saddle over the conduction edge or within 0.3 eV of it. Two sites of a cell that give the same values, as where they lead to one form, count once. Each quantity is over the sites that have it in all the methods shown, and a method that lacks over a fifth of its sites isn't shown. Sites are grouped by the metals about the vacant site, the hydroxyl's O or the hydride, and for a level about the O that was taken out.", "film's_making": "The film is modelled by 8 cubic, periodic and stoichiometric cells of 180 atoms, with no surface and no hydrogen of their own. A learned potential cooled each from a melt, at 10 K/ps from 1,900 to 700 K, at no pressure. r²SCAN relaxed the cells to zero pressure, though a cube keeps a shear stress of about 1 GPa, and aged them: it put a vacancy (neutral, and +2) or a proton at each O, or a hydride beside each metal atom, relaxed, undid that and relaxed again, and kept any form that was over 0.04 eV lower with no O–O or metal–metal bond. A wider search can still find lower ones. A sputtered or ALD film isn't made so, and its structure may differ.", "known_errors": {"levels": "At 34 sites r²SCAN's search was repeated with twice the effort and another seed. Of their 60 forms, 49 kept their energy within 0.05 eV. Seven came out lower, by up to 0.4 eV (about 30% of r²SCAN's gap), and four higher, by up to 0.75. Forms in five compositions were relaxed again in cells eight times as large, in r²SCAN at the lower cutoff and with no new search. Some bare vacancies then gave their electrons to the band, and fell by 0.4 to 1.5 eV (30% of r²SCAN's gap or more), so the small cell can hold forms that a film wouldn't. They were all three neutral ones whose filled level lay within 0.3 eV of the conduction edge, three of 13 from there to 0.7, and seven of nine at +1 within 0.6, but none of 13 deeper forms. With electrons kept at the defect, 39 levels moved by 0.05 eV (root mean square; 4% of that gap), and 81 formation energies by 0.06, but 20 others, in which more than five atoms move over 0.5 Å, by 0.18 (15%). At the same structures, 16 r²SCAN levels differed in VASP by 0.04 eV, and 40 formation energies by 0.07 (root mean squares; 3 and 5% of the gap). From each method's conduction edge, 29 levels lay on average 0.57 eV higher in r²SCAN than in the RPA with G₀W₀'s edge, and 0.40 higher in HSE06 (19 and 14% of G₀W₀'s gap). DD-PBE0's and HISS's differed from the RPA's by 2 and 5% of it (root mean squares), though their gaps are 17% wider. Where the ionised vacancy barely stays at its site, how far it settles depends on the search. ", "hops": "At 34 sites r²SCAN's search was repeated with twice the effort and another seed. Of their 50 lowest barriers, 37 stayed within 0.05 eV. The rest moved by a median of 24%, and three several-fold, mostly as the defect began in another form. At the full cutoff and with opposite finite differences, 12 hops' r²SCAN prefactors moved by 0.08 of a decade (root mean square; 20%), but the harmonic approximation itself wasn't tested. Converged again in cells eight times as large, in r²SCAN at the lower cutoff, 61 barriers moved by 0.10 eV (root mean square; 12% of their mean), and most where the defect rearranges the film widely. Nine more had saddles whose filled level lay over r²SCAN's conduction edge or within 0.3 eV of it, and at least four of those ionised. Even with their electrons kept at the defect, the nine fell by 25% on average (17% in HSE06 at those structures), and two by over 75%. At the same structures, 31 r²SCAN barriers differed in VASP by 0.05 eV (root mean square; 6%). Against the RPA at the same structures, 36 barriers of defects with H were on average 12% lower in r²SCAN, and 7 to 8% in HSE06 and DD-PBE0, while HISS's scattered by 12%. For 24 of bare vacancies, the root mean square difference was 5% in HSE06 and DD-PBE0, 10% in r²SCAN and 14% in HISS. "}, "lab_check": {"levels": "We found no measured thermodynamic level or formation energy of this defect in an amorphous film, so those and their trends with composition are unchecked. In crystalline ZnO, each method makes the vacancy deep, with no stable +1 charge, as is observed. Its filled level's depth there was 32% (1.0 eV) less than its absorption peak's energy in HSE06, which misses our bar of 0.8 eV, and 9 to 11% less in DD-PBE0 and HISS. With no bar set, 53 neutral vacancies' filled levels in amorphous InGaZnO₄ were compared with the mean optical depths of states in two sorts of transistor, which were put down to vacancies only by comparison with DFT. On average HSE06's were 17 and 31% too shallow, DD-PBE0's 36 and 13% too deep, and HISS's within 15%. HSE06's gap of amorphous InGaZnO₄ is 21% under measured ones, and DD-PBE0's and HISS's are 8 to 9% over.", "hops": "We found no measured barrier or rate that is known to be this defect's, so these values are unchecked. Models of films' anneals and transistors' drift that were built on like calculations have missed their tests against measurements."}, "density_g/cm³": 5.82, "sites": "32 in 8 cells, each chosen at random, apart from its cell's others", "of_which_are_in_a_lower_form_of_their_cell,_to_which_the_defect_led,_and_needn't_be_typical": 1, "mean_gap_eV": {"r²SCAN": 1.85, "HSE06": 2.92, "DD-PBE0": 3.95, "HISS": 3.89, "HSE06, relaxed": 2.97}, "sites_that_trap_no_further_electrons_in_r²SCAN,_which_alone_searched_them": 0, "other_sites_by_their_stable_charge_at_the_conduction_edge,_before_any_hop": {"r²SCAN": {"+2": 23, "0": 9}, "HSE06": {"+2": 19, "0": 13}, "HISS": {"0": 20, "+2": 12}, "HSE06, relaxed": {"+2": 18, "0": 14}}, "sites_whose_lowest_way_out_found_in_r²SCAN_is_to_ionise,_by_charge": {"0": 29}, "the level (+2/0) from the conduction edge, in eV": {"sites": 32, "mean": {"r²SCAN": 0.29, "HSE06": 0.07, "DD-PBE0": -0.35, "HISS": -0.25, "HSE06, relaxed": 0.04}, "standard_deviation": {"r²SCAN": 0.49, "HSE06": 0.5, "DD-PBE0": 0.5, "HISS": 0.54, "HSE06, relaxed": 0.5}, "least": {"r²SCAN": -0.99, "HSE06": -1.22, "DD-PBE0": -1.66, "HISS": -1.64, "HSE06, relaxed": -1.25}, "most": {"r²SCAN": 1.06, "HSE06": 0.82, "DD-PBE0": 0.39, "HISS": 0.55, "HSE06, relaxed": 0.79}, "HSE06's_mean_by_the_metals": {"Ga3": "0.10 at 6 sites", "In2Ga": "-0.17 at 6 sites", "In2Ga2": "0.44 at 4 sites", "InGa2": "0.22 at 9 sites"}, "note": "At 1 of those 32 sites it rests on a form that is shallow in r²SCAN, with a filled level over the conduction edge or within 0.3 eV of it, and half or more of such forms ionised in a larger cell."}, "the level (+2/0) from the conduction edge once each charge has made the most downhill of its lowest few hops, if any, in eV": {"sites": 32, "mean": {"r²SCAN": 0.4, "HSE06": 0.19, "DD-PBE0": -0.24, "HISS": -0.12, "HSE06, relaxed": 0.16}, "standard_deviation": {"r²SCAN": 0.4, "HSE06": 0.4, "DD-PBE0": 0.41, "HISS": 0.43, "HSE06, relaxed": 0.4}, "least": {"r²SCAN": -0.5, "HSE06": -0.7, "DD-PBE0": -1.13, "HISS": -1.06, "HSE06, relaxed": -0.74}, "most": {"r²SCAN": 1.06, "HSE06": 0.82, "DD-PBE0": 0.39, "HISS": 0.55, "HSE06, relaxed": 0.79}, "HSE06's_mean_by_the_metals": {"Ga3": "0.20 at 6 sites", "In2Ga": "-0.01 at 6 sites", "In2Ga2": "0.38 at 4 sites", "InGa2": "0.33 at 9 sites"}, "note": "At 1 of those 32 sites it rests on a form that is shallow in r²SCAN, with a filled level over the conduction edge or within 0.3 eV of it, and half or more of such forms ionised in a larger cell."}, "the level (+2/0) from the conduction edge with both charges at the chosen site, before any settling elsewhere, in eV": {"sites": 31, "mean": {"r²SCAN": 0.01, "HSE06": -0.22, "DD-PBE0": -0.65, "HISS": -0.57, "HSE06, relaxed": -0.25}, "standard_deviation": {"r²SCAN": 0.41, "HSE06": 0.42, "DD-PBE0": 0.43, "HISS": 0.45, "HSE06, relaxed": 0.42}, "least": {"r²SCAN": -0.99, "HSE06": -1.22, "DD-PBE0": -1.66, "HISS": -1.64, "HSE06, relaxed": -1.25}, "most": {"r²SCAN": 0.8, "HSE06": 0.68, "DD-PBE0": 0.27, "HISS": 0.45, "HSE06, relaxed": 0.66}, "HSE06's_mean_by_the_metals": {"Ga3": "0.02 at 6 sites", "In2Ga": "-0.44 at 6 sites", "In2Ga2": "-0.28 at 3 sites", "InGa2": "-0.04 at 9 sites"}, "note": "At 1 of those 31 sites it rests on a form that is shallow in r²SCAN, with a filled level over the conduction edge or within 0.3 eV of it, and half or more of such forms ionised in a larger cell."}, "the formation energy at charge +2, in eV": {"sites": 31, "mean": {"r²SCAN": 3.3, "HSE06": 3.52, "DD-PBE0": 4.43, "HISS": 4.56, "HSE06, relaxed": 3.58}, "standard_deviation": {"r²SCAN": 0.87, "HSE06": 0.89, "DD-PBE0": 0.91, "HISS": 0.99, "HSE06, relaxed": 0.89}, "least": {"r²SCAN": 1.77, "HSE06": 1.93, "DD-PBE0": 2.75, "HISS": 2.46, "HSE06, relaxed": 1.99}, "most": {"r²SCAN": 4.98, "HSE06": 5.27, "DD-PBE0": 6.22, "HISS": 6.52, "HSE06, relaxed": 5.32}, "HSE06's_mean_by_the_metals": {"In2Ga": "3.36 at 6 sites", "InGa2": "3.52 at 10 sites"}}, "the formation energy at charge 0, in eV": {"sites": 32, "mean": {"r²SCAN": 3.83, "HSE06": 3.61, "DD-PBE0": 3.68, "HISS": 4.0, "HSE06, relaxed": 3.6}, "standard_deviation": {"r²SCAN": 0.38, "HSE06": 0.4, "DD-PBE0": 0.4, "HISS": 0.44, "HSE06, relaxed": 0.4}, "least": {"r²SCAN": 3.0, "HSE06": 2.82, "DD-PBE0": 2.89, "HISS": 3.18, "HSE06, relaxed": 2.82}, "most": {"r²SCAN": 4.77, "HSE06": 4.59, "DD-PBE0": 4.68, "HISS": 5.09, "HSE06, relaxed": 4.59}, "HSE06's_mean_by_the_metals": {"Ga3": "3.80 at 6 sites", "In2Ga": "3.40 at 6 sites", "In2Ga2": "3.50 at 4 sites", "InGa2": "3.67 at 9 sites"}, "note": "At 1 of those 32 sites it rests on a form that is shallow in r²SCAN, with a filled level over the conduction edge or within 0.3 eV of it, and half or more of such forms ionised in a larger cell."}, "the trapped electrons' Kohn–Sham level, where it's the highest filled one, at charge 0, from the conduction edge, in eV": {"sites": 32, "mean": {"r²SCAN": -1.1, "HSE06": -1.75, "DD-PBE0": -2.67, "HISS": -2.34, "HSE06, relaxed": -1.82}, "standard_deviation": {"r²SCAN": 0.38, "HSE06": 0.46, "DD-PBE0": 0.48, "HISS": 0.54, "HSE06, relaxed": 0.41}, "least": {"r²SCAN": -1.7, "HSE06": -2.48, "DD-PBE0": -3.44, "HISS": -3.19, "HSE06, relaxed": -2.49}, "most": {"r²SCAN": -0.16, "HSE06": -0.58, "DD-PBE0": -1.42, "HISS": -0.94, "HSE06, relaxed": -0.9}, "HSE06's_mean_by_the_metals": {"Ga3": "-1.88 at 6 sites", "In2Ga": "-1.89 at 6 sites", "In2Ga2": "-1.60 at 4 sites", "InGa2": "-1.66 at 9 sites"}, "note": "It leaves out any site whose level is buried in the valence band in one of these methods, and so may be too shallow. At 1 of those 32 sites it rests on a form that is shallow in r²SCAN, with a filled level over the conduction edge or within 0.3 eV of it, and half or more of such forms ionised in a larger cell."}, "the barrier of the lowest hop found at charge +2 (the vacancy moves), in eV": {"sites": 29, "mean": {"r²SCAN": 0.66, "HSE06": 0.69, "DD-PBE0": 0.71, "HISS": 0.77, "HSE06, relaxed": 0.69}, "standard_deviation": {"r²SCAN": 0.33, "HSE06": 0.37, "DD-PBE0": 0.39, "HISS": 0.49, "HSE06, relaxed": 0.37}, "least": {"r²SCAN": 0.21, "HSE06": 0.13, "DD-PBE0": 0.1, "HISS": 0.0, "HSE06, relaxed": 0.14}, "most": {"r²SCAN": 1.69, "HSE06": 1.65, "DD-PBE0": 1.64, "HISS": 1.97, "HSE06, relaxed": 1.63}, "HSE06's_mean_by_the_metals": {"Ga3": "0.77 at 4 sites", "In2Ga": "0.76 at 6 sites", "InGa2": "0.77 at 10 sites"}}, "log10 of the rate per second of the lowest hop found at charge +2 (the vacancy moves), at 100 °C": {"sites": 28, "mean": {"r²SCAN": 4.2, "HSE06": 3.7, "DD-PBE0": 3.5, "HISS": 2.6, "HSE06, relaxed": 3.7}, "standard_deviation": {"r²SCAN": 4.2, "HSE06": 4.6, "DD-PBE0": 4.9, "HISS": 6.1, "HSE06, relaxed": 4.6}}, "log10 of the rate per second of the lowest hop found at charge +2 (the vacancy moves), at 250 °C": {"sites": 28, "mean": {"r²SCAN": 6.7, "HSE06": 6.4, "DD-PBE0": 6.2, "HISS": 5.6, "HSE06, relaxed": 6.4}, "standard_deviation": {"r²SCAN": 3.0, "HSE06": 3.2, "DD-PBE0": 3.4, "HISS": 4.2, "HSE06, relaxed": 3.2}, "note": "At 2 of the 32 sites the hop is too fast for the theory in some method, and the mean takes its formula's rate all the same, up to kT/h."}, "log10 of the rate per second of the lowest hop found at charge +2 (the vacancy moves), at 400 °C": {"sites": 28, "mean": {"r²SCAN": 8.1, "HSE06": 7.8, "DD-PBE0": 7.7, "HISS": 7.2, "HSE06, relaxed": 7.8}, "standard_deviation": {"r²SCAN": 2.3, "HSE06": 2.5, "DD-PBE0": 2.6, "HISS": 3.2, "HSE06, relaxed": 2.5}, "note": "At 2 of the 32 sites the hop is too fast for the theory in some method, and the mean takes its formula's rate all the same, up to kT/h."}, "the barrier of the lowest hop found at charge 0 (the vacancy moves), in eV": {"sites": 17, "mean": {"DD-PBE0": 1.77, "HISS": 2.01}, "standard_deviation": {"DD-PBE0": 0.61, "HISS": 0.72}, "least": {"DD-PBE0": 0.72, "HISS": 0.67}, "most": {"DD-PBE0": 2.61, "HISS": 2.98}, "note": "In r²SCAN the defect would probably ionise first at 15 of them, and the hop is shallow at 10 of them, where a larger cell would probably lower its barrier."}, "log10 of the rate per second of the lowest hop found at charge 0 (the vacancy moves), at 100 °C": {"sites": 17, "mean": {"DD-PBE0": -10.0, "HISS": -13.2}, "standard_deviation": {"DD-PBE0": 7.8, "HISS": 9.3}}, "log10 of the rate per second of the lowest hop found at charge 0 (the vacancy moves), at 250 °C": {"sites": 17, "mean": {"DD-PBE0": -3.2, "HISS": -5.6}, "standard_deviation": {"DD-PBE0": 5.5, "HISS": 6.5}}, "log10 of the rate per second of the lowest hop found at charge 0 (the vacancy moves), at 400 °C": {"sites": 17, "mean": {"DD-PBE0": 0.5, "HISS": -1.3}, "standard_deviation": {"DD-PBE0": 4.2, "HISS": 5.0}}}